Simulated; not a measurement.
{"formula": "NaVI4", "space_group": "P-1", "property": "orbital make-up of the electronic states", "method": {"name": "r²SCAN+U+rVV10 (U = 1 eV on V), with Löwdin's projections of the states", "program": "our DFT code", "known_error": "In our tests on eleven compounds of Cr to Ni, VASP's U, which acts on other orbitals than our DFT code's, gave the d states 1 to 9 points more of the valence edge, in one made the lowest empty state another band's, and moved the d states' centre up by up to 0.4 eV and the anion's p down by up to 0.6 in the five where those were compared, while another choice of orbitals often changes a share by 10 to 60% of itself."}, "notes": ["Our DFT code projects the states on free atoms' orbitals, made orthogonal by Löwdin's method, and our own script averages over energy, so counts and shares are approximate.", "A shell's centre is the mean energy of the middle 80% of its filled states, over all its element's atoms, and its marks are the means around their 10% and 90% points. Its count includes its share of the bonds, so a formally empty shell has one too.", "Energies are from the valence-band top, and states are counted down to −17 eV. A shell may have gaps between its marks, so its centre is a mean and needn't be a level. Weight in a distant band can pull a mark far out, and the centre too.", "The U lowers the filled states of the shell that it acts on and raises the empty ones, so these figures depend on its size.", "The shares of the highest filled and the lowest empty state are means over any states that are degenerate with them. Those within 0.3 eV can differ, since a flatter band nearby can outweigh that state.", "The rest of the states lies in shells that aren't named, such as most elements' outer s, or in no orbital, as between the atoms. Most metals' empty p shells aren't projected on, so their neighbours' counts and shares take in part of that weight.", "These states are calculated without spin–orbit coupling, which would split I 5p.", "The remaining notes are on the crystal's structure and ground state.", "In our tests on five chlorides and bromides, the gap in r²SCAN with a U was up to 1.5 eV too narrow.", "With spin–orbit coupling a gap in r²SCAN+U+rVV10 is usually too narrow, so it needn't be nearer the real one than the gap without.", "r²SCAN+U+rVV10 can choose the wrong magnetic order, or give one to a crystal that really has none.", "With a U, an order of the d orbitals can distort a crystal far more than it really does."], "caution": "The crystal's structure or ground state is in some doubt; see the notes after the results.", "values": {"filled_shells": {"V 3d": {"electrons_per_atom": 3.5, "centre_eV": -1.87, "lower_mark_eV": -3.3, "upper_mark_eV": -0.7}, "I 5p": {"electrons_per_atom": 5.4, "centre_eV": -1.92, "lower_mark_eV": -3.5, "upper_mark_eV": -0.6}}, "shares_within_0.3_eV_of_the_valence_band_top_percent": {"I 5p": 92, "V 3d": 8, "the rest": 1}, "shares_within_0.3_eV_of_the_conduction_band_bottom_percent": {"V 3d": 80, "I 5p": 18, "the rest": 2}, "shares_of_the_highest_filled_state_percent": {"I 5p": 100}, "shares_of_the_lowest_empty_state_percent": {"V 3d": 86, "I 5p": 11, "the rest": 3}, "other_spins_edge_below_the_valence_band_top_eV": 0.08, "other_spins_edge_above_the_conduction_band_bottom_eV": 1.46, "top_and_bottom_have_opposite_spins": false}, "structure": {"cell": {"a": 4.103, "b": 6.697, "c": 7.598, "alpha": 87.46, "beta": 89.98, "gamma": 89.01}, "sites": [["Na", "1a", 0, 0, 0], ["V", "1f", 0.5, 0, 0.5], ["I", "2i", 0.0007, 0.2358, 0.6395], ["I", "2i", 0.4921, 0.2539, 0.2031]], "relaxed_in": "r²SCAN+U+rVV10 (U = 1 eV on V)", "starting_structure": "a calculated one from the Alexandria database"}, "ground_state": {"method": "r²SCAN+U+rVV10", "program": "our DFT code", "energy_above_hull_meV_per_atom": 40, "magnetic_order": "ferromagnetic", "kind_of_order_is_decided_in_this_method": false}, "notes_on_the_results": {"notes": ["The remaining notes are on the crystal's structure and ground state.", "The crystal's relaxation began in space group P2/m with 6 atoms in the primitive cell, and didn't keep that symmetry.", "The magnetic order is undecided, since the lowest states are too close to rank with confidence.", "The electrons with a U may settle in several states, and this is the lowest that a search found in this cell."]}, "run_times": {"this_property": ["Our DFT code, r²SCAN+U+rVV10 single point with density of states (6 atoms, 140 k-points, 1,008-point k-mesh for the density of states, spin-polarised): 2.0 min on 16 vCPUs (Intel Xeon)."]}}